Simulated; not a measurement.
{"formula": "RbLi(BH4)2", "space_group": "Cmc2_1", "property": "band gap under pressure", "method": {"name": "r²SCAN, from cells of slightly less and more volume with the shape and atoms relaxed, at 0 K", "program": "dft", "known_error": "In our tests of r²SCAN on nine mostly stiff crystals without moments, the gap's dE/d ln V was on average 1.0 eV from the measured one and its dE/dP 7 meV per GPa, though a soft crystal's error per GPa can be many times that."}, "notes": ["The remaining notes are on the crystal's structure and ground state.", "The gap in r²SCAN is typically 20 to 30% too narrow, by our tests."], "caution": "Some of these results are doubtful; see the notes after them.", "structure": {"cell": {"a": 4.5, "b": 14.2, "c": 7.838}, "sites": [["Rb", "4a", 0, 0.1269, 0], ["Li", "4a", 0, 0.3961, 0.0558], ["B", "4a", 0, 0.1881, 0.5843], ["B", "4a", 0, 0.4845, 0.7778], ["H", "4a", 0, 0.102, 0.5759], ["H", "4a", 0, 0.2218, 0.4412], ["H", "4a", 0, 0.4306, 0.3028], ["H", "4a", 0, 0.4692, 0.6246], ["H", "8b", 0.2191, 0.2133, 0.6648], ["H", "8b", 0.2239, 0.4505, 0.839]], "relaxed_in": "r²SCAN", "starting_structure": "a calculated one from the Materials Cloud three-dimensional crystals database, as copied in the data set Massive Atomic Diversity"}, "values": {"gap_slope_with_pressure_meV_per_GPa": -35.1, "gap_slope_with_log_volume_eV": 0.56, "least_direct_gap_slope_with_log_volume_eV": null, "hydrostatic_bulk_modulus_GPa": 16.1}, "ground_state": {"method": "r²SCAN", "program": "dft", "energy_above_hull_meV_per_atom": 9, "band_gap_eV": 6.31, "magnetic_order": "none"}, "notes_on_the_results": {"notes": ["With 2% less and more volume (steps of 0.02 in ln V), and the shape and atoms relaxed, the pressure changes by +0.34 and −0.31 GPa, which is a bulk modulus of 16.1 GPa. Each 1% of volume changes a by 0.21%, b by 0.50% and c by 0.29%.", "The r²SCAN gap changes by −12 meV when squeezed and by +10 meV when stretched, so dE/d ln V is 0.56 eV and dE/dP is −35.1 meV per GPa.", "The least direct gap changes by −20 meV when squeezed and by +9 meV when stretched. Those make no single slope. The squeezed side alone gives a dE/d ln V of 1.02 eV and the stretched side 0.44, and neither counts as a result.", "A small strain leads to a lower energy, so the structure may be unstable, and these results are for it with its symmetry kept.", "A slope of under 1 eV in the volume is within the method's error, so even its sign is unsure.", "The remaining notes are on the crystal's structure and ground state.", "The crystal lies 9 meV per atom above another structure of this formula, one built by analogy with a form of KLiB₂H₈, in space group Pnma."]}, "run_times": {"this_property": ["r²SCAN relaxation in a fixed cell, 8 runs (24 atoms, 160 k-points): from 10 s (1 step) to 22 s (5 steps) on 16 vCPUs (AMD EPYC), summing to 2.0 min.", "r²SCAN single point with band energies, 2 runs (24 atoms, 45 k-points, bands at 28 k-points): 14 to 15 s each on 4 vCPUs (AMD EPYC).", "r²SCAN single point with band energies (24 atoms, 45 k-points, bands at 28 k-points): 10 s on 16 vCPUs (AMD EPYC).", "Together these used 37 vCPU-minutes."]}}